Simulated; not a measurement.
{"formula": "CsAgBiCl6", "space_group": "C2", "property": "magnetic ordering temperature, exchange couplings and magnons", "method": {"name": "r²SCAN+rVV10 fit to collinear orders' energies, with a classical Monte Carlo", "program": "The DFT code and UppASD 6.0.2", "known_error": "Our tests had too few crystals with such spins to give its error."}, "notes": ["These values belong to the calculated collinear order, which may well not be the real one, and another order would have others.", "The couplings are from the energies of collinear orders, with the relaxed crystal held. 12 runs were made, in cells of up to 36 atoms. The k-meshes have 18 to 40 points.", "The Curie–Weiss temperature is much rougher than an ordering temperature, and can have the wrong sign where couplings compete.", "With the same couplings, quantum spins S would have mean-field and Curie–Weiss temperatures (S + 1)/S times as large as these classical ones.", "The values leave out spin–orbit coupling.", "The remaining notes are on the crystal's structure and ground state.", "Without a U, the gap in r²SCAN+rVV10 of a compound with moments on an open d shell can be several times too narrow.", "r²SCAN+rVV10 can choose the wrong magnetic order, or give one to a crystal that really has none."], "caution": "Some of these results are doubtful; see the notes after them.", "values": {"neel_temperature_K": null}, "structure": {"cell": {"a": 7.125, "b": 11.625, "c": 7.58, "beta": 93.67}, "sites": [["Cs", "2a", 0, 0, 0], ["Ag", "2b", 0, 0.6842, 0.5], ["Bi", "2b", 0, 0.3428, 0.5], ["Cl", "4c", 0.1227, 0.5345, 0.7052], ["Cl", "4c", 0.1772, 0.2064, 0.7287], ["Cl", "4c", 0.177, 0.8324, 0.6785]], "relaxed_in": "r²SCAN+rVV10", "starting_structure": "a calculated one from the Alexandria database"}, "ground_state": {"method": "r²SCAN+rVV10", "program": "dft", "energy_above_hull_meV_per_atom": 80, "magnetic_order": "antiferromagnetic", "kind_of_order_is_decided_in_this_method": false}, "notes_on_the_results": {"notes": ["The fit is too poor for any of the figures below to be given as a value. Such a misfit comes from couplings of more than two spins, from orbitals that are filled differently in different orders, or from longer couplings than could be fitted.", "They are fitted to E = −Σ J e·e over pairs of unit vectors, so a positive J favours parallel spins. There are 3 couplings, out to 7.6 Å, which take in those of longer bonds. Of the couplings, 1 is too small to tell from none, and taken as none. The fit misses the energies by 0.15 meV per spin, where those energies span 0.86 meV per spin. The spins are Ag 1.0 μB, by the orders' net moments. Divalent silver is like divalent copper, for which KCuF₃ came out over four times too warm, and it has hardly been tested here.", "The chief couplings in meV, each with the first atom's number of such neighbours and how their spins lie: Ag–Ag −0.09 (4 at 6.82 Å, opposed), −0.15 (2 at 7.58 Å, opposed).", "All of one atom's couplings add up to: Ag +0.67 meV. In such a sum each counts as positive where it favours this order. In the model, parallel spins lie 0.67 meV per spin above this order, with the structure held.", "In the model this order is stable against every small turn, so no spiral, canting or other order lies lower.", "In a classical Monte Carlo (UppASD) it orders at 1.9 K, against 2.6 K in mean field. The Curie–Weiss temperature is −2.6 K for these classical spins.", "Magnons, by UppASD's linear spin-wave theory without anisotropy: their band is 1.3 meV wide, and long waves travel at 1.0 km/s in the fastest direction and 0.54 in the slowest.", "The remaining notes are on the crystal's structure and ground state.", "The magnetic order is undecided, since the lowest states are too close to rank with confidence.", "The gap depends on the order: in r²SCAN+rVV10 and on the same k-points, another state, with a net moment of 1.0 μB per formula unit, has a gap that is 0.11 eV narrower."]}, "run_times": {"this_property": ["r²SCAN+rVV10 single point, 12 runs (spin-polarised): from 19 s (18 atoms, 30 k-points) to 85 s (36 atoms, 18 k-points) on 16 vCPUs (Intel Xeon), summing to 7.0 min.", "UppASD, classical Heisenberg Monte Carlo temperature scan with the model's ground state and spin waves (2 spins and 6 couplings per cell, supercells of some thousands of spins): 18 s on 16 vCPUs (AMD EPYC).", "Together these used 1.9 vCPU-hours."]}}